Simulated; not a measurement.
{"formula": "YCo2SnC", "space_group": "Cmcm", "property": "orbital make-up of the electronic states", "method": {"name": "r²SCAN, with Löwdin's projections of the states", "program": "our DFT code", "known_error": "In our tests on 61 crystals, our DFT code and VASP agreed within 0.05 eV on a centre and 1 point on a share nine times in ten, but another choice of orbitals often changes a share by 10 to 60% of itself, and typically moves a centre by 0.1 eV, or by 0.3 for an early metal's d and 0.7 for a metal's p."}, "notes": ["Our DFT code projects the states on free atoms' orbitals, made orthogonal by Löwdin's method, and our own script averages over energy, so counts and shares are approximate.", "A shell's centre is the mean energy of the middle 80% of its filled states, over all its element's atoms, and its marks are the means around their 10% and 90% points. Its count includes its share of the bonds, so a formally empty shell has one too.", "Energies are from the Fermi level, and states are counted down to −12 eV, or −17 for Y 4d, Sn 5s, Sn 5p and C 2p. A shell may have gaps between its marks, so its centre is a mean and needn't be a level. Weight in a distant band can pull a mark far out, and the centre too.", "Densities of states are of both spins, and are converged to about 5%, except beside narrow peaks and in dips. Those at the Fermi level are averaged over about 0.1 eV, so beside a steep edge they take in its tail.", "The rest of the states lies in shells that aren't named, such as most elements' outer s, or in no orbital, as between the atoms. Most metals' empty p shells aren't projected on, so their neighbours' counts and shares take in part of that weight.", "The d shell of Y is wide enough to take in part of the neighbours' states, so its weight in the filled states and at the Fermi level can be too high.", "These states are calculated without spin–orbit coupling, which would split Sn 5p.", "The remaining notes are on the crystal's structure and ground state.", "r²SCAN puts the magnetic metals Cr, Fe and Co too low in energy beside many of their compounds, so one that has been made can seem unstable, most of all where that element is among its competing phases."], "values": {"filled_shells": {"Y 4d": {"electrons_per_atom": 2.1, "centre_eV": null, "lower_mark_eV": null, "upper_mark_eV": -0.6}, "Co 3d": {"electrons_per_atom": 7.9, "centre_eV": -1.96, "lower_mark_eV": -4.3, "upper_mark_eV": -0.7}, "Sn 5s": {"electrons_per_atom": 1.4, "centre_eV": -8.2, "lower_mark_eV": -9.3, "upper_mark_eV": -4.8}, "Sn 5p": {"electrons_per_atom": 3.0, "centre_eV": -3.25, "lower_mark_eV": -5.4, "upper_mark_eV": -1.2}, "C 2p": {"electrons_per_atom": 3.2, "centre_eV": -4.23, "lower_mark_eV": -5.2, "upper_mark_eV": -2.0}}, "states_at_the_fermi_level_per_eV_per_atom": 0.45, "mean_states_per_eV_per_atom_in_ranges_from_the_fermi_level": {"−1.5 to 0 eV": 1.05, "−0.3 to 0 eV": 0.54, "0 to 0.3 eV": 0.35, "0 to 1.5 eV": 0.52}, "shares_at_the_fermi_level_percent": {"Co 3d": 61, "Y 4d": 14, "C 2p": 11, "Sn 5p": 8, "Sn 5s": 1, "the rest": 5}, "states_at_the_fermi_level_per_eV_per_atom_of_its_element": {"Y 4d": 0.32, "Co 3d": 0.68, "Sn 5s": 0.018, "Sn 5p": 0.18, "C 2p": 0.24}}, "structure": {"cell": {"a": 3.892, "b": 11.185, "c": 7}, "sites": [["Y", "4c", 0, 0.4537, 0.25], ["Co", "8f", 0, 0.149, 0.0573], ["Sn", "4c", 0, 0.7315, 0.25], ["C", "4a", 0, 0, 0]], "relaxed_in": "r²SCAN", "starting_structure": "a calculated one, made by putting other elements into a structure from the Materials Project or the Crystallography Open Database and relaxing it with the learned potential PET-OMat"}, "ground_state": {"method": "r²SCAN", "program": "our DFT code", "energy_above_hull_meV_per_atom": 91, "magnetic_order": "none"}, "notes_on_the_results": {"notes": ["Part of Y 4d lies far down, among the s bands, which pull its lower mark down to −9.1 eV, and can pull its centre too, which comes out at −3.13 eV, so neither is given as a value.", "Within 1.5 eV of the Fermi level the density of states, per eV and atom and averaged over about 0.1 eV, is highest (1.76) at −1.25 eV. It stays above half of that from −2.08 to −0.68 eV, which reaches beyond those 1.5 eV. Within 1.5 eV of the Fermi level it is lowest (0.32) at +0.20 eV."]}, "run_times": {"this_property": ["Our DFT code, r²SCAN single point with density of states (10 atoms, 500 k-points, 3,240-point k-mesh for the density of states): 35 s on 16 vCPUs (Intel Xeon)."]}}